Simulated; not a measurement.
{"formula": "Sr3NiSn3", "space_group": "C2/m", "property": "plasma frequency and Fermi velocity", "method": {"name": "r²SCAN", "program": "The DFT code and BoltzTraP2 26.3.1", "known_error": "In our tests on 28 metals, its plasma frequencies missed the measured ones by 13% in the median and were mostly too high, most of all in the magnets Fe and FeSn, at 1.7 and 2.6 times the measured."}, "notes": ["BoltzTraP2 interpolated the bands from 1009 irreducible k-points. The sums over the Fermi surface are at 300 K, without spin–orbit coupling. The plasma frequency is Drude's, unscreened. All electrons are taken to have one mean free path λ, which isn't calculated. Correlations that make electrons heavier are left out."], "structure": {"cell": {"a": 11.91, "b": 4.77, "c": 15.721, "beta": 110.44}, "sites": [["Sr", "4i", 0.0237, 0, 0.3882], ["Sr", "4i", 0.0977, 0, 0.9176], ["Sr", "4i", 0.2464, 0, 0.2361], ["Ni", "4i", 0.2588, 0, 0.6004], ["Sn", "4i", 0.3335, 0, 0.4591], ["Sn", "4i", 0.3876, 0, 0.921], ["Sn", "4i", 0.4511, 0, 0.753]], "relaxed_in": "r²SCAN", "starting_structure": "a calculated one from the Alexandria database"}, "values": {"plasma_frequency_eV": 2.66, "rms_fermi_velocity_1e5_m_per_s": 4.18, "resistivity_times_mean_free_path_1e-16_ohm_m2": 31.8, "lowest_plasma_frequency_eV": 1.78, "highest_plasma_frequency_eV": 3.46, "resistivity_times_mean_free_path_along_best_axis_1e-16_ohm_m2": 19.2, "resistivity_times_mean_free_path_along_worst_axis_1e-16_ohm_m2": 64.4}, "ground_state": {"method": "r²SCAN", "program": "dft", "energy_above_hull_meV_per_atom": 66, "magnetic_order": "none"}, "notes_on_the_results": {"notes": ["The plasma frequency is 3.46 eV along b, 2.46 at 7° from the normal to the ab plane and 1.78 at 7° from a, with a root mean square of 2.66. On their own k-mesh, these sums have 0.46 states per eV and atom at the Fermi level.", "The resistivity times λ is 19.2 × 10⁻¹⁶ Ω m² along b, 37.4 at 8° from the normal to the ab plane and 64.4 at 8° from a, with a harmonic mean of 31.8."]}, "run_times": {"this_property": ["r²SCAN single point with band energies, 7 runs (14 atoms, 120 k-points): from 14 s (bands at 61 k-points) to 81 s (bands at 1,009 k-points) on 16 vCPUs (AMD EPYC), summing to 5.6 min.", "BoltzTraP2, band interpolation and Boltzmann transport, 4 runs (14 atoms): from 2 s (6 bands, 61 irreducible k-points) to 5 s (7 bands, 1,009 irreducible k-points) on 4 vCPUs (Intel Xeon), summing to 13 s.", "Together these used 91 vCPU-minutes."]}}